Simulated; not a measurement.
{"property": "how strain changes a hop's barrier", "host": "zinc-blende AlAs", "formula": "AlAs", "defect": "La on a site of Al paired with a vacancy of Al", "symbol": "La_Al–v_Al", "method": "Plane-wave PAW DFT, in a supercell of 256 sites with one k-point away from Γ, Gaussian smearing of 0.01 eV and no symmetry, at 0 K and without vibrations, dispersion or spin–orbit coupling. The starts are the lowest form and the highest saddle of the lowest path for long-range travel that a search with elastic bands had found in r²SCAN, without strain and with an older build. That path keeps the vacancy within 5.6 Å of the guest. r²SCAN relaxed the atoms to 0.005 eV/Å without strain, and to 0.01 at each strain of the series. The saddle, to twice those forces, came from a minimum-mode search that tested its curvature and order once but not its ends, and was mostly followed by relaxations across that mode and our own Newton steps along it. HSE06, PBEsol and DD-r²SCAN each moved the atoms again, without strain. Each method has its own lattice and elastic constants, and its cutoff's middle is 450 eV in r²SCAN, 390 eV in HSE06, 390 eV in PBEsol and 450 eV in DD-r²SCAN. DD-r²SCAN is a dielectric-dependent global hybrid on r²SCAN, whose 12.1% of exact exchange is the inverse of r²SCAN's optical permittivity. Each relaxed cell was searched for lower electronic states. A strained one starts from the unstrained structure and magnetic order, so another form may come lower under strain. Dipoles come from the stress less the perfect supercell's, averaged over the defect's own symmetry. Charged formation energies have Kumagai and Oba's correction, with r²SCAN's static permittivity and its slope in the strain. Their dipoles take the band edge's own slope, in place of the program's estimated offset. A barrier is a plain difference of energies.", "known_error": "This kind missed its check against measurements. The main methods missed five measured migration volumes, all small, by 93% of their mean size on average. Only one was in a host with a gap, germanium, where r²SCAN has the right sign but over twice the size. No saddle's anisotropy was checked. A migration volume can depend on the supercell's size, mostly in oxides and Ge. In r²SCAN a larger supercell changed 13 of 77 migration volumes by over 10% and 0.5 Å³, with a median of 19% among those. Ten of them were among the 32 in oxides, and two among the five in Ge.", "definitions": "Strain and stress are positive in tension. The conventional cell's a lies along x and its b in the plane of x and y, and tensors are listed as xx, yy, zz, yz, xz and xy. The elastic dipole is minus the formation energy's slope in the strain, with the atoms' chemical potentials fixed. The relaxation volume is that energy's slope in the pressure, where 1 Å³ is 6.24 meV/GPa. It's the crystal's change of volume at a fixed number of sites. An atom's listed neighbours are only its nearest, and may leave out bonds that are over about a tenth longer. So these volumes and the series leave out the new site that a vacancy's atom may take elsewhere, which its formation volume and enthalpy would include. A charged defect's values depend on where its electrons go, and have the Fermi level tied to the valence band's top unless they name the conduction band. Where a strain splits either edge, dipoles and slopes take its mean. The barrier is the saddle's energy over the lowest form's, which needn't lie beside it, and leaves out the defect's formation. The migration dipole is the saddle's less the mean over the lowest form's orientations, and a positive migration volume means that pressure raises the barrier. Under biaxial strain the crystal is a film on the named plane with a free face, and under uniaxial stress a bar along the named direction with free sides, both by linear elasticity. Slopes are for the printed orientation under each equivalent plane or direction. The series takes at each sign the one that lowers the energy most, as if the defect could turn, and does so for the form and the saddle separately, so it gives the easiest copy of this hop, which needn't be enough for long-range travel. The barrier's slopes hold only while a strain splits the lowest form's orientations by less than kT.", "notes": ["This charge needn't be the stable one at a given Fermi level.", "PBEsol has no value for the saddle, since an atom moved 0.36 Å from r²SCAN's structure."], "host_crystal": {"space_group": "F-43m", "a_b_c_Å": {"r²SCAN": [5.679, 5.679, 5.679], "HSE06": [5.683, 5.683, 5.683], "PBEsol": [5.674, 5.674, 5.674], "DD-r²SCAN": [5.668, 5.668, 5.668]}, "volume_per_atom_Å3": {"r²SCAN": 22.89, "HSE06": 22.94, "PBEsol": 22.84, "DD-r²SCAN": 22.76}, "bulk_modulus_GPa": {"r²SCAN": 76, "HSE06": 76, "PBEsol": 72, "DD-r²SCAN": 78}, "elastic_constants_in_r²SCAN_GPa": {"C11": 116, "C12": 55, "C44": 58}, "band_gap_eV": {"r²SCAN": 1.81, "HSE06": 2.09, "PBEsol": 1.34, "DD-r²SCAN": 2.34}, "gap_under_pressure_meV_per_GPa": {"r²SCAN": -19.6, "HSE06": -21.4, "PBEsol": -23.3, "DD-r²SCAN": -18.2}}, "lowest_form": {"charge": -3, "net_spin_μB": 0, "structure_in_r²SCAN": {"point_group_within_0.04_Å": "m", "in_words": "One La lies between the sites, with 1 As at 2.72 Å, 2 As at 2.92 Å, 2 As at 3.17 Å and 2 Al at 3.35 Å. A site of Al, which in the perfect crystal has 4 neighbours at a mean 2.46 Å, is empty, with 1 As at 2.13 Å, 2 As at 2.72 Å and 1 As at 3.31 Å from its middle. A site of Al, which in the perfect crystal has 4 neighbours at a mean 2.46 Å, is empty, with 4 As at 2.28 to 2.46 Å from its middle. The host's other largest moves are As by 0.86 Å and As by 0.34 Å.", "nearest_atoms_Å": ["La 0.21 -0.21 -0.32", "As 2.52 -2.52 1.43", "As -2.85 2.85 1.47", "As -2.81 0.08 -1.24", "As -0.08 2.81 -1.24", "As -0.54 0.54 2.19", "As 2.88 0.25 -1.42", "As -0.25 -2.88 -1.42", "Al -1.70 -1.44 -2.79", "Al 1.44 1.70 -2.79"]}, "Bader_charges_and_volumes_in_r²SCAN": "La +1.66 e and 23.2 Å³; the perfect host's Al +2.11 e and 7.2 Å³; the perfect host's As -2.11 e and 38.6 Å³", "elastic_dipole_eV": {"r²SCAN": [3.7, 3.7, 9.0, 3.4, -3.4, 5.5], "HSE06": [3.0, 3.0, 8.0, 3.3, -3.3, 5.4], "PBEsol": [-0.4, -0.4, 3.3, 3.4, -3.4, 5.0], "DD-r²SCAN": [4.2, 4.2, 9.6, 3.5, -3.5, 5.7]}, "relaxation_volume_Å3": {"r²SCAN": 11.6, "HSE06": 9.9, "PBEsol": 1.8, "DD-r²SCAN": 12.3}, "relaxation_volume_with_the_Fermi_level_at_the_conduction_band_Å3": {"r²SCAN": 21.0, "HSE06": 20.2, "PBEsol": 13.0, "DD-r²SCAN": 21.0}}, "saddle": {"charge": -3, "net_spin_μB": 0, "structure_in_r²SCAN": {"point_group_within_0.04_Å": "1", "in_words": "One La has 4 As at 2.82 to 2.91 Å and 4 Al at 3.44 to 3.58 Å, and lies 0.82 Å from a site of Al, which in the perfect crystal has 4 neighbours at a mean 2.46 Å. One Al lies between the sites, with 1 As at 2.35 Å and 2 As at 2.66 Å. A site of Al, which in the perfect crystal has 4 neighbours at a mean 2.46 Å, is empty, with 1 As at 2.03 Å, 2 As at 2.28 to 2.41 Å and 1 As at 2.95 Å from its middle. A site of Al, which in the perfect crystal has 4 neighbours at a mean 2.46 Å, is empty, with 3 As at 2.23 to 2.34 Å and 1 As at 2.53 Å from its middle. The host's other largest moves are As by 0.66 Å, As by 0.55 Å, As by 0.50 Å and As by 0.44 Å.", "nearest_atoms_Å": ["Al -0.35 0.35 -0.36", "La 1.43 -2.34 0.83", "As 2.28 0.03 -0.56", "As -0.86 2.60 0.10", "As -3.27 2.27 2.49", "As 2.15 2.35 -2.98", "As -3.19 -0.40 -0.25", "As -0.62 -0.44 -2.88", "As -0.32 -0.56 2.32", "As 2.66 -3.62 3.02", "As -0.85 -3.44 -0.48", "Al 3.67 -1.66 -1.69", "Al 3.85 -4.81 1.28", "Al 0.77 -4.75 -1.72"]}, "Bader_charges_and_volumes_in_r²SCAN": "La +1.57 e and 23.6 Å³; Al +1.91 e and 8.9 Å³", "elastic_dipole_eV": {"r²SCAN": [1.7, 6.9, 0.1, -3.4, 6.1, 3.2], "HSE06": [0.8, 5.6, -1.2, -3.3, 5.9, 3.2], "DD-r²SCAN": [2.0, 7.4, 0.3, -3.4, 6.3, 3.2]}, "relaxation_volume_Å3": {"r²SCAN": 6.1, "HSE06": 3.7, "DD-r²SCAN": 6.6}, "relaxation_volume_with_the_Fermi_level_at_the_conduction_band_Å3": {"r²SCAN": 15.5, "HSE06": 14.0, "DD-r²SCAN": 15.4}}, "hop": {"largest_moves_between_its_ends": "Al by (-3.1, 0.0, 3.1) Å and La by (0.6, 0.0, -0.6) Å", "barrier_eV": {"r²SCAN": 2.46, "HSE06": 2.43, "DD-r²SCAN": 2.55}, "migration_dipole_eV": {"r²SCAN": [-3.8, 1.4, -5.4, -3.4, 6.1, 3.2], "HSE06": [-3.8, 0.9, -5.9, -3.3, 5.9, 3.2], "DD-r²SCAN": [-4.0, 1.4, -5.7, -3.4, 6.3, 3.2]}, "migration_volume_Å3": {"r²SCAN": -5.5, "HSE06": -6.2, "DD-r²SCAN": -5.6}, "slopes_of_the_barrier": {"meV_per_%_of_biaxial_strain": {"(0 0 1)": {"r²SCAN": -28, "HSE06": -27, "DD-r²SCAN": -28}, "(0 1 0)": {"r²SCAN": 105, "HSE06": 106, "DD-r²SCAN": 110}, "(1 0 0)": {"r²SCAN": 4, "HSE06": 13, "DD-r²SCAN": 4}}, "meV_per_%_of_strain_under_uniaxial_stress": {"[1 1 0]": {"r²SCAN": -47, "HSE06": -46, "DD-r²SCAN": -47}, "[1 -1 0]": {"r²SCAN": 19, "HSE06": 19, "DD-r²SCAN": 19}, "[1 0 -1]": {"r²SCAN": 113, "HSE06": 112, "DD-r²SCAN": 118}, "[0 1 1]": {"r²SCAN": 36, "HSE06": 40, "DD-r²SCAN": 37}, "[0 1 -1]": {"r²SCAN": -32, "HSE06": -28, "DD-r²SCAN": -33}, "[1 0 1]": {"r²SCAN": -10, "HSE06": -8, "DD-r²SCAN": -9}}}, "classical_rates_with_an_assumed_prefactor_of_1e13_per_s": {"at_400_°C": {"log10_of_hops_per_s": {"r²SCAN": -5.4, "HSE06": -5.2, "DD-r²SCAN": -6.1}, "factor_at_1_GPa_of_pressure": {"r²SCAN": 1.8, "HSE06": 1.9, "DD-r²SCAN": 1.8}, "range_of_the_methods_in_decades": 0.8}}}, "agreement_of_the_methods": "Each of the defect's volumes and slopes has 3 to 4 methods. Of the 14 that aren't close to zero, they agree on every sign, and their range is a median 11% of the largest size.", "series_in_r²SCAN": {"hydrostatic_pressure": {"volume_change_%": [-1.5, 0.0, 1.5], "pressure_GPa": [1.17, 0.0, -1.1], "lowest_form": {"mean_distance_from_La_to_its_3_nearest_As_Å": [2.84, 2.854, 2.869], "mean_distance_from_an_empty_site_of_Al_to_its_neighbours_Å": [2.525, 2.549, 2.575]}, "saddle": {"mean_distance_from_La_to_its_4_nearest_As_Å": [2.857, 2.865, 2.871], "mean_distance_from_an_empty_site_of_Al_to_its_neighbours_less_any_that_has_left_its_site_Å": [2.354, 2.377, 2.401]}, "barrier_eV": [2.426, 2.464, 2.502]}, "biaxial_strain_on_(0 0 1)_unless_another_is_named": {"strain_%": [-2.0, -1.0, 0.0, 1.0, 2.0], "stress_GPa": [-2.55, -1.23, 0.0, 1.15, 2.24], "volume_change_per_unit_strain": 1.05, "lowest_form": {"plane": ["(0 0 1)", "(0 0 1)", null, "(0 1 0)", "(0 1 0)"], "mean_distance_from_La_to_its_3_nearest_As_Å": [2.838, 2.845, 2.854, 2.864, 2.874], "mean_distance_from_an_empty_site_of_Al_to_its_neighbours_Å": [2.521, 2.535, 2.549, 2.568, 2.587]}, "saddle": {"plane": ["(0 1 0)", "(0 1 0)", null, "(0 0 1)", "(0 0 1)"], "mean_distance_from_La_to_its_4_nearest_As_Å": [2.854, 2.86, 2.865, 2.871, 2.875], "mean_distance_from_an_empty_site_of_Al_to_its_neighbours_less_any_that_has_left_its_site_Å": [2.342, 2.359, 2.377, 2.399, 2.423]}, "barrier_eV": [2.395, 2.428, 2.464, 2.46, 2.432]}, "uniaxial_stress_along_[1 1 0]_unless_another_is_named": {"strain_%": [-1.0, 0.0, 1.0], "stress_GPa": [-1.2, 0.0, 1.15], "volume_change_per_unit_strain": 0.52, "lowest_form": {"direction": ["[1 -1 0]", null, "[1 0 -1]"], "mean_distance_from_La_to_its_3_nearest_As_Å": [2.849, 2.854, 2.858], "mean_distance_from_an_empty_site_of_Al_to_its_neighbours_Å": [2.54, 2.549, 2.556]}, "saddle": {"direction": ["[1 0 -1]", null, "[1 1 0]"], "mean_distance_from_La_to_its_4_nearest_As_Å": [2.863, 2.865, 2.87], "mean_distance_from_an_empty_site_of_Al_to_its_neighbours_less_any_that_has_left_its_site_Å": [2.366, 2.377, 2.391]}, "barrier_eV": [2.441, 2.464, 2.462]}}, "run_times": ["r²SCAN relaxation and search for lower states of the perfect supercell, in the DFT code (256 atoms): 180 s on 32 vCPUs (AMD EPYC).", "r²SCAN relaxation and search for lower states, in the DFT code (255 atoms): 398 s on 32 vCPUs (AMD EPYC 9755).", "r²SCAN relaxations and searches for lower states under strain of the perfect supercell, in the DFT code, 6 runs (256 atoms): 357 to 1,077 s each on 32 vCPUs (AMD EPYC).", "r²SCAN relaxations and searches for lower states under strain, in the DFT code (255 atoms): 2,397 s on 32 vCPUs (AMD EPYC 9755).", "r²SCAN saddle search and search for lower states, in the DFT code (255 atoms): 1,658 s on 32 vCPUs (AMD EPYC 9755).", "r²SCAN saddle searches and searches for lower states under strain, in the DFT code (255 atoms): 5,498 s on 32 vCPUs (Intel Xeon 6975P-C).", "HSE06 relaxation and search for lower states of the perfect supercell, in the DFT code (256 atoms): 62 s on one H200.", "HSE06 relaxation and search for lower states, in the DFT code (255 atoms): 73 s on one H100.", "HSE06 saddle search and search for lower states, in the DFT code (255 atoms): 69 s on one H100.", "PBEsol relaxation and search for lower states of the perfect supercell, in the DFT code (256 atoms): 256 s on 16 vCPUs (AMD EPYC).", "PBEsol relaxation and search for lower states, in the DFT code (255 atoms): 457 s on 16 vCPUs (Intel Xeon 6975P-C).", "PBEsol saddle search and search for lower states, in the DFT code (255 atoms): 1,588 s on 16 vCPUs (Intel Xeon 6975P-C).", "DD-r²SCAN relaxation and search for lower states of the perfect supercell, in the DFT code (256 atoms): 93 s on one H100.", "DD-r²SCAN relaxation and search for lower states, in the DFT code (255 atoms): 106 s on one H100.", "DD-r²SCAN saddle search and search for lower states, in the DFT code (255 atoms): 90 s on one H100."]}